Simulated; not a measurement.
{"property": "XPS core-level shifts at a defect", "host": "monoclinic ZrO₂", "formula": "ZrO2", "space_group": "P2_1/c", "defect": "Sc on a site of Zr next to a vacancy of O", "symbol": "Sc_Zr–v_O(+1)", "charge": 1, "series": ["Core-level shifts of Sc in monoclinic ZrO₂", "Core-level shifts of the host's atoms around a guest on a site of Zr next to a vacancy of O in monoclinic ZrO₂"], "method": "Every value is calculated by DFT, and not measured, in the plane-wave PAW program VASP 6.6.1. The cell has 144 sites, on a lattice from r²SCAN in our DFT code, with one mean-value k-point, a cutoff of 410 eV and the PAW files O, Sc_sv and Zr_sv. The start is the lowest state of this charge in an earlier search of many sites, shapes and spins, in r²SCAN and HSE06. Its relaxation is in the meta-GGA r²SCAN, as a closed shell. That state's bonds, charges and core levels are used to choose at most three atoms, within 5.5 Å of the defect. On that structure, r²SCAN, the screened hybrid HSE06 and the GGA PBEsol give each one's binding energy as the difference of two total energies (ΔSCF), without and with a whole core hole. Its electron leaves the cell, the valence electrons relax, and the atoms and the other core electrons are held. The hole has no spin, and there is no spin–orbit coupling. Such an energy holds a constant of the PAW file, so only its shift is given, from a reference in the same supercell. Our own code aligns each cell with the perfect one by its far atoms' core levels, and takes out the potential of a charged defect's images, as Kumagai and Oba's point charges (Phys. Rev. B 89, 195205) in the crystal's calculated static permittivity. Bader charges are from critic2, with the smooth valence density summed in the whole density's basins, so they can differ from all-electron ones. The warm-ups start from neutral atoms' density, which in a charged cell draws a harmless warning from VASP's mixer (BRMIX).", "definitions": "A positive shift is to a higher binding energy. It's that between two peaks of one sample, with one Fermi level, in the limit of few defects. A defect that moves the Fermi level also moves all the peaks together, which isn't counted. A charged defect's own potential is counted, with no screening by free carriers or by a nearby defect of the other sign. The initial-state part is from the Kohn–Sham core level in the ground state, and the screening part is the rest, which is negative where the electrons screen the hole better than at the reference. The final state is the one that an SCF with a closed shell reached, and there are no satellites, widths or intensities. Few atoms lie beside a dilute defect, so a shift doesn't show that its peak could be seen. A small v is a vacancy.", "lab_check": "This method missed its lab check, whose mark was a mean miss of 25%. On 36 shifts of a host's atom with one or two known bonds changed, r²SCAN's mean miss was 0.63 eV, or 56% of the measured shifts' mean size (59% in HSE06 and 52% in PBEsol). Of the 34 that were measured at 0.3 eV or more, it gave 33 the right sign and 1 almost no shift, but it gave the smaller shift of Si–H in silicon the wrong sign. All are lines of O, C, Si, Ge or As, so no metal's line was checked, and none was measured at a lone defect in a bulk crystal. They are of the same bond at a surface, at an interface or in a film, where its strain, screening and charge differ. Our shift was too large in 13 of the 14 where our defect was charged (mostly O–H), and too small in 15 of the 22 where it was neutral. On 6 shifts between two forms of a guest, mostly in heavily doped or implanted samples, r²SCAN's mean miss was 2.55 eV (89%), with every sign right. Most of that miss is from two shifts in SiO₂ between forms of opposite charge, which it made about 2.5 times too large.", "known_error": "In our tests in r²SCAN, a cell about twice as large moved 35 shifts at 16 charged defects by a mean 0.02 eV (1.5% of their mean size) and at most 0.08, and 12 shifts at 6 neutral ones by a mean 0.04 eV (6%) and at most 0.15, at a deep defect in silicon. A cutoff of 600 eV with harder PAW files for the light elements moved 20 shifts by a mean 0.01 eV (0.7%). Like atoms' core levels in the perfect cells differ by up to 0.04 eV, and mostly by under 0.01, so a shift of under 0.1 eV means little. Searching 61 defects again, with three times the random moves, found a lower state at 7 of their 183 stable charges (4%).", "lines": [{"line": "Sc 2p", "atom": "Sc1", "which": "the defect's own Sc", "neighbours_in_r²SCAN": "6 O at 2.06 to 2.25 Å", "Bader_charge_in_r²SCAN_e": 2.08, "against": "the line of Sc_Zr(-1) in the same crystal", "shift_eV": {"r²SCAN": 0.4, "HSE06": 0.42, "PBEsol": 0.4}, "agreement_between_methods": "The three methods agree on the sign. They span 0.02 eV, or 5% of their mean size.", "parts_in_r²SCAN_eV": {"initial_state": 0.43, "screening": -0.03}, "alignment_and_images_included_in_r²SCAN_eV": 0.28, "reference_sites_in_r²SCAN": [{"neighbours": "7 O at 2.07 to 2.33 Å", "Bader_charge_e": 2.11}]}, {"line": "O 1s", "atom": "O5", "which": "the O whose bonds the defect changes most, or one of several such, which is on or near a site of its own, 2.1 Å from the nearest part of the defect", "neighbours_in_r²SCAN": "2 Zr at 2.01 to 2.12 Å and 1 Sc at 2.14 Å", "Bader_charge_in_r²SCAN_e": -1.31, "against": "the line of O on the same kind of site in the perfect crystal", "shift_eV": {"r²SCAN": 0.2, "HSE06": 0.21, "PBEsol": 0.19}, "shift_from_the_mean_line_of_all_its_sites_eV": {"r²SCAN": -0.02, "HSE06": -0.04, "PBEsol": -0.04}, "agreement_between_methods": "The three methods agree on the sign. They span 0.02 eV, or 10% of their mean size.", "parts_in_r²SCAN_eV": {"initial_state": 0.24, "screening": -0.04}, "alignment_and_images_included_in_r²SCAN_eV": 0.05, "reference_sites_in_r²SCAN": [{"share": 0.5, "neighbours": "4 Zr at 2.15 to 2.27 Å", "Bader_charge_e": -1.36, "shift_from_the_mean_eV": 0.22}, {"is_this_atom's": true, "share": 0.5, "neighbours": "3 Zr at 2.05 to 2.16 Å", "Bader_charge_e": -1.3, "shift_from_the_mean_eV": -0.22}]}, {"line": "Zr 3d", "atom": "Zr9", "which": "the Zr whose bonds the defect changes most, or one of several such, which is on or near a site of its own, 2.3 Å from the nearest part of the defect", "neighbours_in_r²SCAN": "6 O at 2.03 to 2.16 Å", "Bader_charge_in_r²SCAN_e": 2.62, "against": "the line of Zr in the perfect crystal", "shift_eV": {"r²SCAN": 0.33, "HSE06": 0.36, "PBEsol": 0.32}, "agreement_between_methods": "The three methods agree on the sign. They span 0.04 eV, or 12% of their mean size.", "parts_in_r²SCAN_eV": {"initial_state": 0.3, "screening": 0.03}, "alignment_and_images_included_in_r²SCAN_eV": 0.04, "reference_sites_in_r²SCAN": [{"neighbours": "7 O at 2.05 to 2.27 Å", "Bader_charge_e": 2.66}]}], "structure_in_r²SCAN": {"shape": "One Sc lies on a 7-fold site of Zr, with 6 O at 2.06 to 2.25 Å. A 3-fold site of O is empty, 2.30 Å from the Sc. The empty site of O is of kind 2 of 2, which has 3 Zr at 2.05 to 2.16 Å in the perfect crystal.", "largest_force_eV_per_Å": 0.04, "triplet_above_the_closed_shell_at_this_structure_and_k_point_eV": 4.07, "nearest_and_most_shifted_atoms": {"columns": "atom, x, y and z (Å from the defect's middle), Bader charge (e), and initial-state shift (eV; O 1s, Sc 2p and Zr 3d) from its own site in the perfect crystal, or for one of the defect's own atoms from its reference", "rows": ["Sc1 0.969 -0.593 0.162 +2.08 +0.43", "O2 2.386 -1.662 -0.882 -1.34 +0.09", "O3 -0.455 -1.897 0.884 -1.31 -0.05", "O4 1.449 0.962 1.531 -1.36 -0.02", "O5 -0.024 -1.097 -1.665 -1.31 +0.24", "O6 1.964 -1.596 1.778 -1.35 +0.04", "O7 -2.932 1.030 -0.966 -1.38 +0.64", "O8 1.855 1.055 -1.091 -1.35 +0.02", "Zr9 -2.271 2.279 0.648 +2.62 +0.30", "Zr10 -1.727 -0.177 -2.212 +2.62 +0.17", "O11 -1.317 1.286 2.251 -1.32 +0.39", "O12 -0.419 3.103 0.744 -1.31 +0.34", "O13 -0.544 1.423 -2.735 -1.31 +0.19", "O14 -2.788 -1.624 -0.883 -1.36 +0.18", "Zr15 3.018 -3.133 0.543 +2.66 +0.02", "O16 -3.768 1.015 1.563 -1.36 +0.15", "Zr17 1.178 -2.647 -2.481 +2.67 +0.29", "O18 -2.410 -1.577 -3.532 -1.34 +0.39", "Zr19 -3.944 2.563 -2.502 +2.66 +0.41", "O20 -3.259 3.676 1.778 -1.34 +0.57"]}, "references": {"Sc_Zr(-1)": "One Sc lies on a 7-fold site of Zr, with 7 O at 2.07 to 2.33 Å."}, "primitive_cell_Å": ["5.1534 0.0000 -0.0098", "0.0000 5.2249 0.0000", "-0.8617 0.0000 5.2606"], "supercell_matrix": [[-1, -2, -1], [1, -2, 1], [-2, 1, 1]], "nearest_image_Å": 12.5}, "run_times": ["r²SCAN relaxation in VASP, with core levels and a triplet's single point, 2 runs (143 to 144 atoms): 731 to 1,231 s each on 16 vCPUs (AMD EPYC, Intel Xeon).", "r²SCAN relaxation of the perfect cell in VASP, with core levels and Bader charges (144 atoms): 405 s on 16 vCPUs (AMD EPYC).", "r²SCAN single point in VASP, and its Bader charges in critic2, 3 runs (143 to 144 atoms): 242 to 439 s each on 16 vCPUs (AMD EPYC, Intel Xeon).", "r²SCAN single points without a core hole and with each, in VASP, from a semilocal warm-up, 4 runs (143 to 144 atoms): 495 to 1,492 s each on 16 vCPUs (AMD EPYC, Intel Xeon).", "HSE06 single point without a core hole, in VASP, from a semilocal warm-up, 3 runs (143 to 144 atoms): 771 to 1,444 s each on 16 vCPUs (AMD EPYC).", "HSE06 single point with a core hole, in VASP, from a semilocal warm-up, 7 runs (143 to 144 atoms): 797 to 1,495 s each on 16 vCPUs (AMD EPYC, Intel Xeon).", "PBEsol single points without a core hole and with each, in VASP, from a semilocal warm-up, 4 runs (143 to 144 atoms): 239 to 743 s each on 16 vCPUs (AMD EPYC, Intel Xeon).", "PBEsol single point without a core hole, in VASP, from a semilocal warm-up (144 atoms): 140 s on 16 vCPUs (AMD EPYC)."]}